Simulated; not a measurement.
{"formula": "YW2Si2C", "space_group": "P4/mmm", "property": "relaxed structure and formation energy", "method": {"name": "r²SCAN", "program": "our DFT code", "known_error": "On alloys and other crystals with few anions or none in our tests, it missed measured formation enthalpies by 0.05 eV per atom and volumes by 1.5% on average. Its competing phases and elements may have used any of our builds. Put on one zero, their energies agreed within 0.13 meV per atom in nine of ten, but about one magnetic run in fifty ended in another state."}, "notes": ["A learned potential took the relaxation's first steps, and DFT finished it. No distortion of lower symmetry was looked for, except any that an order of spins or orbitals brings, so the crystal may be unstable against one.", "The values with spin–orbit coupling rest on a further run, with no atom moved. All the others leave it out. In our tests on six compounds, our DFT code and VASP differed by 0.01 eV per atom on average in the coupling's effect on the formation energy.", "The hull is built from a list of measured and predicted phases of these elements, in the same method. Most of those were relaxed by a learned potential and then loosely by DFT, which in a few left the potential's cell as it was.", "In our tests the cohesive energies of 22 transition metals missed by 0.4 eV per atom on average, and a compound carries its elements' errors in proportion.", "The states at the Fermi level are averaged over about 0.1 eV.", "The formation energy is relative to hcp Y (ferromagnetic in r²SCAN, unlike the real metal; the moments lower that metal by about 40 meV per Y atom), bcc W, diamond Si and graphite.", "Our list of phases has no other structure of this formula, so none was compared."], "structure": {"cell": {"a": 4.197, "c": 5.312}, "sites": [["Y", "1a", 0, 0, 0], ["W", "2e", 0, 0.5, 0.5], ["Si", "2h", 0.5, 0.5, 0.2192], ["C", "1b", 0, 0, 0.5]], "relaxed_in": "r²SCAN", "before_relaxation": {"source": "a calculated one from the Alexandria database", "space_group": "P4/mmm", "cell": {"a": 4.215, "c": 5.341}, "sites": [["Y", "1a", 0, 0, 0], ["W", "2e", 0, 0.5, 0.5], ["Si", "2h", 0.5, 0.5, 0.2181], ["C", "1b", 0, 0, 0.5]]}}, "values": {"formation_energy_eV_per_atom": -0.377, "energy_above_hull_meV_per_atom": 85, "cohesive_energy_eV_per_atom": 6.55, "band_gap_eV": 0.0, "states_at_fermi_level_per_eV_per_atom": 0.37, "unenhanced_sommerfeld_coefficient_mJ_per_K2_per_mol_of_atoms": 0.87, "density_g_per_cm3": 9.31, "volume_Å3_per_atom": 15.59, "magnetic_order": "none", "formation_energy_with_spin_orbit_eV_per_atom": -0.365, "band_gap_with_spin_orbit_eV": 0.0, "states_at_fermi_level_with_spin_orbit_per_eV_per_atom": 0.38, "dimensions_of_bonding": 3, "is_polar": false, "nearest_neighbours_Å": {"W–C": 2.1, "Si–Si": 2.33, "Y–C": 2.66}, "neighbours": {"Y": "2 C at 2.66 Å (180° apart), 8 Si at 3.19 Å and 8 W at 3.38 Å", "W": "2 C at 2.10 Å (180° apart), 4 Si at 2.57 Å, 4 W at 2.97 Å and 4 Y at 3.38 Å", "Si": "1 Si at 2.33 Å, 4 W at 2.57 Å and 4 Y at 3.19 Å [1 more Si at 2.98 Å]", "C": "4 W at 2.10 Å and 2 Y at 2.66 Å [CW₄Y₂ octahedron]"}, "lowest_mixture_of_other_formulas": [{"formula": "Y2W2Si2C", "space_group": "C2/m", "share_of_atoms": 0.583, "formation_energy_eV_per_atom": -0.608, "structure_is_from": "Alexandria"}, {"formula": "WSi2", "space_group": "I4/mmm", "share_of_atoms": 0.25, "formation_energy_eV_per_atom": -0.312, "structure_is_from": "the Materials Project"}, {"formula": "WC", "space_group": "P-6m2", "share_of_atoms": 0.167, "formation_energy_eV_per_atom": -0.177, "structure_is_from": "the Materials Project"}], "energy_above_that_mixture_meV_per_atom": 85}, "notes_on_the_results": {"notes": ["No lower state came from starting with parallel spins."]}, "run_times": {"relaxation_and_ground_state": ["The learned potential PET-MAD, first guess at the structure, which DFT may not use (6 atoms): 14 s on 4 vCPUs (Intel Xeon).", "Our DFT code, r²SCAN single point, 5 runs (6 atoms): from 6 s (96 k-points, spin-polarised) to 9 s (360 k-points, spin-polarised, light settings) on 4 vCPUs, summing to 38 s.", "Our DFT code, r²SCAN relaxation (6 atoms, 392 k-points, 5 steps): 11 s on 4 vCPUs (AMD EPYC).", "Our DFT code, r²SCAN relaxation (6 atoms, 972 k-points, 3 steps): 5 s on 16 vCPUs (AMD EPYC).", "Our DFT code, r²SCAN single point with band energies (6 atoms, 490 k-points, bands at 228 k-points): 11 s on 4 vCPUs (AMD EPYC).", "Our DFT code, r²SCAN single point with density of states (6 atoms, 216 k-points, 1,728-point k-mesh for the density of states): 9 s on 4 vCPUs (AMD EPYC).", "Our DFT code, r²SCAN+SOC single point with density of states (6 atoms, 216 k-points, 1,728-point k-mesh for the density of states): 8 s on 16 vCPUs (AMD EPYC).", "Together these used 9.0 vCPU-minutes."]}}